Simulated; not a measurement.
{"formula": "Mo2Pd6Ag", "space_group": "P-6m2", "property": "Bader charges", "method": {"name": "r²SCAN, with Bader's analysis of the density", "program": "our DFT code", "known_error": "In our tests on over 100 crystals, our DFT code's and VASP's mean charges of an element differed by 0.01 e in the median, and by about 0.3 e at most, in perchlorates, where our DFT code's match a calculation with all the electrons."}, "notes": ["Sites are numbered by element in the order of the structure's list, and are given only where an element's atoms differ by 0.05 e or more.", "A Bader charge is not an oxidation state: in a salt it's usually smaller, and in an alloy it also counts how the atoms share the space.", "Our own script averages the atoms' charges, and gives any maximum of the density on a bond between two like atoms of a non-metal or metalloid to those atoms.", "Electrons between the atoms, as in an electride, count as an atom's unless the density has a maximum there."], "values": {"mean_charges_e": {"Mo": 0.61, "Pd": -0.22, "Ag": 0.12}, "charges_of_unlike_sites_e": {"Pd1": -0.12, "Pd2": -0.26, "Pd3": -0.29}, "mean_basin_volumes_Å3": {"Mo": 13.8, "Pd": 15.9, "Ag": 15.4}}, "structure": {"cell": {"a": 2.788, "c": 20.611}, "sites": [["Mo", "2g", 0, 0, 0.3301], ["Pd", "2g", 0, 0, 0.1138], ["Pd", "2h", "1/3", "2/3", 0.2258], ["Pd", "2h", "1/3", "2/3", 0.4357], ["Ag", "1c", "1/3", "2/3", 0]], "relaxed_in": "r²SCAN", "starting_structure": "a calculated one from the Alexandria database"}, "ground_state": {"method": "r²SCAN", "program": "our DFT code", "energy_above_hull_meV_per_atom": 71, "magnetic_order": "none"}, "run_times": {"this_property": ["Our DFT code, r²SCAN single point with Bader charges (9 atoms, 972 k-points): 84 s on 4 vCPUs (Intel Xeon)."]}}